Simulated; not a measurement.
{"material": "amorphous Si₅₆B₃₂Mg₁₂ oxide", "family": "silicate glasses and oxynitrides", "design": {"base": "Si", "second": "Mg", "second_percent": 12, "third": "B", "third_percent": 32, "fourth": null, "fourth_percent": 0, "nitrogen": 0}, "nominal_atomic_percent": {"B": 11.76, "Mg": 4.41, "O": 63.24, "Si": 20.59}, "method": "One cell of this glass, which learned potentials quenched from the melt and DFT then relaxed. One cell's values scatter about the glass's. Springs kept the hot anions from pairing. So fast a quench leaves more disorder than a real glass has, and the composition may really crystallise or unmix. VASP then calculated the cells in r²SCAN+rVV10 at one k-point, without spin. A cell counts as relaxed if no force is over 0.15 eV/Å. A learned potential proposes how the ions follow a strain or a field, and directions in which it slides are pinned. That can leave one cell's modulus a fifth too high. The moduli are Voigt's averages, an upper bound. Neighbours are counted within 1.32 times the cation's usual distance to its three nearest anions, and their means are over the cations. The mean bond length averages each kind of bond's median. The formation energy is from the elements' crystals and molecules, whose runs had their own cutoff and k-meshes, with no correction. The electrons' responses are plain r²SCAN's. The spectrum is of independent electrons on a finer mesh, with the empty bands raised by HSE06's shift. Tauc's line is fitted where α is 30,000 to 200,000 per cm, and no gap is given where it ends well below the cells' lowest transitions. The index is at 633 nm, from ε∞ in a finite field, with that spectrum's dispersion.", "check_against_measurements": {"summary": "Against measurements on dense films and bulk glasses of oxides and oxynitrides, this method's mean error, and its root-mean-square error in a change, were: density 1% low and 5% (45 cases); Young's modulus 18% low and 21% (29 cases); index 1% high and 3% (34 cases); dielectric constant κ 3% low and 37% (76 cases); Tauc gap 13% low and 23% (31 cases, and 1 with no value). Over amorphous materials of all sorts, they were 1% high and 2% for 50 bond lengths, and 1% high and 13% for 53 coordination numbers. No formation energy or thermal conductivity was compared.", "properties": {"density": {"bar": "met", "least_change_taken_as_resolved": "12%"}, "Young's modulus": {"bar": "missed, with an error in a change of 21% (23% among films), against a bar of 11% and 64% for predicting no change", "least_change_taken_as_resolved": "26%"}, "refractive index": {"bar": "missed, with an error in a change of 4.1% among films, against a bar of 3.5% and 19% for predicting no change", "least_change_taken_as_resolved": "7%"}, "dielectric constant κ": {"bar": "missed, with an error in a change of 37% (45% among films), against a bar of 15% and 90% for predicting no change", "least_change_taken_as_resolved": "57%"}, "Tauc gap": {"bar": "missed, with an error in a change of 23%, against a bar of 9% and 39% for predicting no change", "least_change_taken_as_resolved": "26%"}, "mean bond length": {"bar": "missed, with an error in a change of 2.7% among films, against a bar of 2% and 22% for predicting no change", "least_change_taken_as_resolved": "4%"}, "mean coordination number": {"bar": "missed, with an error in a change of 13% (15% among films), against a bar of 10% and 69% for predicting no change", "least_change_taken_as_resolved": "17%"}}}, "atoms_in_the_cell": {"B": 12, "Mg": 4, "O": 64, "Si": 21}, "density_g_per_cm3": 2.269, "youngs_modulus_gpa": 47.291, "mean_coordination": 3.676, "mean_bond_length_angstrom": 1.603, "formation_energy_ev_per_atom": -2.79, "bulk_modulus_gpa": 33.807, "shear_modulus_gpa": 18.665, "failures": [], "structure_from_the_learned_potential": {"cubic_cell_side_angstrom": 11.101, "positions_angstrom": {"B": [[1.75, 1.355, 1.456], [9.768, 0.898, 2.675], [4.418, 7.948, 6.271], [0.225, 1.303, 8.222], [10.326, 5.397, 3.326], [9.774, 8.411, 0.627], [6.769, 7.78, 6.228], [10.729, 2.353, 6.098], [1.342, 8.157, 0.437], [6.352, 3.453, 4.141], [2.541, 1.184, 10.244], [5.415, 8.415, 9.656]], "Mg": [[5.194, 3.028, 9.522], [5.509, 5.73, 10.361], [10.437, 8.357, 6.31], [10.194, 8.922, 3.13]], "O": [[9.291, 8.293, 10.426], [0.106, 2.408, 8.999], [8.303, 5.886, 10.717], [2.197, 0.279, 2.182], [5.37, 9.595, 8.996], [9.638, 2.456, 5.264], [1.572, 1.161, 0.134], [9.11, 5.594, 3.882], [5.405, 3.25, 3.178], [5.513, 1.252, 8.932], [8.939, 3.183, 10.756], [2.827, 0.165, 6.932], [10.743, 1.32, 6.982], [8.413, 4.989, 6.409], [10.752, 11.029, 2.956], [9.245, 9.167, 4.843], [8.064, 0.266, 5.833], [0.244, 6.321, 3.587], [10.469, 6.569, 6.905], [6.664, 4.744, 4.433], [4.321, 0.171, 4.732], [2.179, 4.68, 4.449], [7.532, 3.404, 1.805], [1.439, 2.494, 2.147], [1.598, 0.524, 4.72], [1.882, 5.112, 1.919], [5.394, 4.952, 0.992], [9.021, 8.529, 1.697], [2.804, 6.73, 8.115], [4.209, 4.754, 9.213], [3.156, 2.391, 5.441], [9.879, 1.767, 1.643], [2.992, 4.462, 6.857], [5.552, 10.785, 0.046], [0.92, 0.221, 8.651], [5.373, 2.315, 0.702], [1.406, 9.265, 3.461], [2.555, 9.278, 8.552], [1.524, 4.668, 8.967], [3.482, 8.552, 5.776], [0.677, 9.561, 6.665], [7.24, 9.002, 6.573], [2.813, 7.06, 3.464], [5.508, 7.358, 6.71], [0.084, 8.449, 0.904], [10.582, 4.333, 2.486], [0.669, 3.24, 5.995], [9.401, 4.658, 8.714], [4.167, 9.312, 3.023], [7.406, 7.057, 5.282], [3.376, 0.169, 10.018], [1.56, 7.627, 10.305], [6.543, 7.674, 10.033], [2.435, 8.387, 1.235], [7.637, 1.035, 0.731], [5.681, 0.375, 2.515], [8.31, 6.967, 8.294], [4.258, 7.719, 9.974], [6.991, 2.426, 4.788], [6.555, 9.804, 4.246], [2.646, 2.453, 9.683], [0.591, 3.793, 0.059], [8.655, 0.898, 3.438], [6.767, 4.22, 9.574]], "Si": [[5.878, 3.625, 1.652], [8.331, 1.553, 4.902], [5.18, 10.442, 3.645], [1.828, 5.807, 3.383], [4.971, 11.066, 9.64], [1.24, 10.887, 3.373], [7.93, 5.551, 4.99], [9.265, 5.795, 7.557], [6.059, 0.825, 1.026], [3.036, 0.788, 5.475], [8.493, 2.39, 0.973], [2.777, 8.532, 2.811], [1.7, 10.278, 7.607], [7.828, 9.848, 5.29], [2.933, 5.126, 8.318], [1.199, 3.314, 9.748], [2.213, 3.674, 5.703], [2.757, 7.872, 9.242], [8.162, 7.276, 9.882], [0.823, 3.917, 1.625], [8.319, 4.424, 9.917]]}}, "structure_relaxed_by_dft": {"cubic_cell_side_angstrom": 11.044, "positions_angstrom": {"B": [[1.758, 1.359, 1.463], [9.721, 0.896, 2.689], [4.398, 7.935, 6.306], [0.183, 1.277, 8.172], [10.257, 5.396, 3.312], [9.682, 8.431, 0.63], [6.729, 7.738, 6.257], [10.67, 2.333, 6.04], [1.309, 8.105, 0.482], [6.278, 3.407, 4.122], [2.509, 1.173, 10.18], [5.383, 8.365, 9.583]], "Mg": [[5.193, 3.028, 9.367], [5.447, 5.709, 10.298], [10.46, 8.264, 6.222], [10.161, 8.879, 3.086]], "O": [[9.249, 8.286, 10.356], [0.04, 2.385, 8.946], [8.307, 5.872, 10.658], [2.214, 0.294, 2.205], [5.324, 9.531, 8.903], [9.576, 2.456, 5.212], [1.556, 1.145, 0.146], [9.035, 5.612, 3.846], [5.33, 3.197, 3.157], [5.481, 1.244, 8.808], [8.899, 3.181, 10.713], [2.854, 0.164, 6.946], [10.677, 1.293, 6.919], [8.356, 4.948, 6.36], [10.717, 10.988, 2.977], [9.237, 9.089, 4.828], [8.043, 0.253, 5.839], [0.241, 6.315, 3.587], [10.461, 6.481, 6.817], [6.606, 4.701, 4.388], [4.348, 0.164, 4.735], [2.162, 4.593, 4.345], [7.474, 3.372, 1.815], [1.458, 2.517, 2.132], [1.625, 0.534, 4.737], [1.842, 5.151, 1.857], [5.341, 4.912, 0.973], [8.911, 8.631, 1.676], [2.766, 6.72, 8.078], [4.17, 4.728, 9.135], [3.196, 2.386, 5.455], [9.841, 1.787, 1.674], [2.954, 4.507, 6.769], [5.56, 10.709, 11.037], [0.893, 0.207, 8.619], [5.35, 2.27, 0.678], [1.418, 9.218, 3.484], [2.528, 9.239, 8.567], [1.476, 4.649, 8.882], [3.491, 8.548, 5.769], [0.712, 9.5, 6.615], [7.243, 8.946, 6.591], [2.826, 7.013, 3.478], [5.472, 7.342, 6.784], [0.053, 8.389, 0.968], [10.516, 4.329, 2.475], [0.678, 3.207, 5.952], [9.376, 4.613, 8.652], [4.177, 9.255, 3.024], [7.301, 7.013, 5.272], [3.367, 0.173, 9.966], [1.52, 7.567, 10.292], [6.516, 7.626, 9.943], [2.415, 8.349, 1.259], [7.631, 1.015, 0.715], [5.686, 0.343, 2.49], [8.305, 6.926, 8.222], [4.231, 7.672, 9.947], [6.911, 2.384, 4.787], [6.556, 9.729, 4.253], [2.578, 2.433, 9.592], [0.552, 3.785, 0.042], [8.592, 0.867, 3.431], [6.739, 4.227, 9.509]], "Si": [[5.816, 3.579, 1.637], [8.266, 1.537, 4.889], [5.196, 10.377, 3.64], [1.817, 5.784, 3.352], [4.947, 11.008, 9.543], [1.255, 10.84, 3.395], [7.855, 5.527, 4.95], [9.244, 5.74, 7.488], [6.052, 0.789, 0.999], [3.071, 0.783, 5.485], [8.459, 2.382, 0.98], [2.785, 8.486, 2.83], [1.702, 10.223, 7.587], [7.827, 9.777, 5.294], [2.891, 5.113, 8.248], [1.14, 3.301, 9.669], [2.211, 3.651, 5.644], [2.721, 7.827, 9.236], [8.139, 7.252, 9.807], [0.808, 3.92, 1.602], [8.294, 4.414, 9.859]]}}, "run_times": ["melt and quench on the learned potential PET-MAD-S 1.6 (with VASP's single points, to correct its pressure), 6 runs (101 to 103 atoms): 3,037 to 4,124 s each on 4 vCPUs (Intel Xeon).", "r²SCAN+rVV10 relaxation in VASP, 6 runs (101 to 103 atoms): 296 to 671 s each on 16 vCPUs (AMD EPYC, Intel Xeon).", "r²SCAN response to a field in VASP, 4 runs (101 to 103 atoms): 1,141 to 1,776 s each on 16 vCPUs (AMD EPYC).", "r²SCAN response to a field in VASP (again, by damped steps, as the Born charges had missed their sum rule), 3 runs (101 to 103 atoms): 1,256 to 2,176 s each on 16 vCPUs (AMD EPYC).", "r²SCAN+rVV10 force constants in VASP, 4 runs (101 to 103 atoms): 475 to 853 s each on 16 vCPUs (AMD EPYC, Intel Xeon).", "r²SCAN+rVV10 elastic constants in VASP, 5 runs (101 to 103 atoms): 903 to 2,032 s each on 16 vCPUs (AMD EPYC, Intel Xeon).", "HSE06 levels in VASP, 4 runs (101 to 103 atoms): 154 to 197 s each on 16 vCPUs (AMD EPYC, Intel Xeon).", "r²SCAN optical spectrum in VASP, 4 runs (101 to 103 atoms): 419 to 881 s each on 16 vCPUs (AMD EPYC, Intel Xeon).", "r²SCAN+rVV10 elastic constants in VASP, with no result: 855 s on 16 vCPUs (Intel Xeon)."]}